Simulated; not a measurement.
{"material": "amorphous Hf₀.₆Si₀.₄O₂ on Si", "family": "amorphous insulators on silicon, germanium and other cubic channels", "design": {"channel": "Si", "host": "Hf", "guest": "Si", "share": 0.4, "nitrogen": 0}, "what": "one periodic stack of amorphous Hf₀.₆Si₀.₄O₂ and Si(001), with two interfaces", "formula": "Hf24O96Si104", "method": "A stack is periodic, with two abrupt interfaces on Si(001), and has no native oxide, interlayer, hydrogen or fixed charge. The insulator has just enough extra anions to take the electrons of the faces' cut bonds. The insulator was melted and quenched between the faces by the learned potential PET-MAD, with every mass set to 25 u, under restraints that keep the channel whole, its back bonds free of anions, the anions apart and the film unpolarised. Then r²SCAN relaxed it for up to about eight steps at one k-point, with the channel's inner planes held, and lined up the two sides by the potentials at their atoms. The insulator's edges are medians over 6 cells of the glass alone, which PET-MAD quenched and r²SCAN relaxed. They are from PBE0 with 1/ε∞ of exact exchange, in one snapshot of PET-MAD's zero-point and 300 K vibrations. The channel's edges are HSE06's at r²SCAN's lattice, with the valence edge raised as spin–orbit coupling raises r²SCAN's. The code is our DFT code, but for the channel's lattice and spin–orbit shift and the glass's ε∞, which are VASP's.", "check_against_measurements": {"summary": "This method failed its check, against internal photoemission from one group on 12 channels and photoemission from seven groups on silicon. Between channels, a change in the insulator's conduction edge over the channel's valence edge was 0.68 eV off (root mean square), where 0.5 was allowed and predicting no change gives 0.70. A change of insulator was 0.69 eV off for electrons, against 0.64, and 0.87 for holes, against 0.92. Without silica, both were about twice as far off as predicting no change. Against internal photoemission, the conduction edges of insulators other than silica lay 0.5 eV too low on silicon, on average, and 0.5 eV too high on germanium. Barriers for holes were 0.7 eV too high on average, and Al₂O₃'s and HfO₂'s on silicon 0.9 to 2.3 eV too high. Nine of the alloy channels weren't compared, SiGe among them. The channel's gap, which the barrier for electrons subtracts, is unchecked, as are the density, the permittivity and the bonds.", "properties": {}}, "caveats": ["The potential feels no long-range field, and it sets where the ions near the interface end up, and so the interface's dipole. Melting eight pairs again in r²SCAN moved their mean barriers by up to 0.7 eV, and the standard errors leave that out.", "A stack has a gap if r²SCAN gives it over 0.3 eV at its one k-point. The others are averaged in, and the mean is unsound if they are the majority.", "By our own rule, a cell is partly crystallised if its cations' strongest Bragg peak is over half a perfect crystal's. Glassy ones have 0.15 to 0.4 of it, and some lie between.", "The hybrid's gaps of these glasses can miss those of real films by about 2 eV either way. Silica's is 9.9 eV against a measured 8.9 (Afanas'ev and Stesmans, 2000)."], "against_photoemission": "This very pair wasn't compared. In the check's Hf₀.₇Si₀.₃O₂ on Si, the insulator's conduction edge over the channel's valence edge is 0.37 eV below the median of 2 series of measurements (whose values span 0.5 eV), and the barrier for holes is 1.20 eV above the median of 2 series of measurements (whose values span 0.6 eV). This design may miss by another amount.", "this_stack": {"electron_barrier_ev": 1.696, "hole_barrier_ev": 4.56, "r2scan_gap_at_one_k_point_ev": 0.934}, "mean_of_all_stacks": {"electron_barrier_ev": 1.778, "hole_barrier_ev": 4.477, "percent_with_a_gap": 100.0}, "partly_crystallised": false, "strongest_bragg_peak_of_the_cations": 0.288, "mean_atom_of_the_channel_faces": {"bonds_to_insulator_anions": 2.0, "bonds_to_insulator_cations": 0.0, "bonds_along_the_face": 0.0, "share_with_under_four_bonds": 0.0}, "largest_force_left_ev_angstrom": 0.066, "quench_ps": 14.1, "structure_from_learned_potential": {"lattice_angstrom": [[10.88, 0.0, 0.0], [0.0, 10.88, 0.0], [0.0, 0.0, 32.622]], "sites_fractional": [["Si", 0.972, 0.9699, 0.4247], ["Si", 0.3173, 0.2801, 0.4233], ["Si", 0.9529, 0.4724, 0.4162], ["Si", 0.2747, 0.7587, 0.4329], ["Si", 0.4741, 0.9753, 0.4217], ["Si", 0.7452, 0.2703, 0.4149], ["Si", 0.5154, 0.4933, 0.415], ["Si", 0.756, 0.7749, 0.4176], ["Si", 0.1286, 0.3705, 0.3845], ["Si", 0.3784, 0.123, 0.3769], ["Si", 0.1273, 0.8659, 0.3846], ["Si", 0.381, 0.6336, 0.381], ["Si", 0.6273, 0.3778, 0.3683], ["Si", 0.871, 0.1203, 0.3808], ["Si", 0.6186, 0.8809, 0.376], ["Si", 0.864, 0.6268, 0.3761], ["Si", 0.0034, 0.2471, 0.3382], ["Si", 0.244, 0.997, 0.3373], ["Si", 0.0029, 0.7498, 0.3368], ["Si", 0.2507, 0.5017, 0.3386], ["Si", 0.4985, 0.2457, 0.3323], ["Si", 0.7491, 0.0029, 0.3349], ["Si", 0.4985, 0.751, 0.3345], ["Si", 0.752, 0.505, 0.3309], ["Si", 0.125, 0.125, 0.2918], ["Si", 0.375, 0.375, 0.2918], ["Si", 0.125, 0.625, 0.2918], ["Si", 0.375, 0.875, 0.2918], ["Si", 0.625, 0.125, 0.2918], ["Si", 0.875, 0.375, 0.2918], ["Si", 0.625, 0.625, 0.2918], ["Si", 0.875, 0.875, 0.2918], ["Si", 0.0, 0.0, 0.2501], ["Si", 0.25, 0.25, 0.2501], ["Si", 0.0, 0.5, 0.2501], ["Si", 0.25, 0.75, 0.2501], ["Si", 0.5, 0.0, 0.2501], ["Si", 0.75, 0.25, 0.2501], ["Si", 0.5, 0.5, 0.2501], ["Si", 0.75, 0.75, 0.2501], ["Si", 0.125, 0.375, 0.2084], ["Si", 0.375, 0.125, 0.2084], ["Si", 0.125, 0.875, 0.2084], ["Si", 0.375, 0.625, 0.2084], ["Si", 0.625, 0.375, 0.2084], ["Si", 0.875, 0.125, 0.2084], ["Si", 0.625, 0.875, 0.2084], ["Si", 0.875, 0.625, 0.2084], ["Si", 0.0, 0.25, 0.1668], ["Si", 0.25, 0.0, 0.1668], ["Si", 0.0, 0.75, 0.1668], ["Si", 0.25, 0.5, 0.1668], ["Si", 0.5, 0.25, 0.1668], ["Si", 0.75, 0.0, 0.1668], ["Si", 0.5, 0.75, 0.1668], ["Si", 0.75, 0.5, 0.1668], ["Si", 0.125, 0.125, 0.1251], ["Si", 0.375, 0.375, 0.1251], ["Si", 0.125, 0.625, 0.1251], ["Si", 0.375, 0.875, 0.1251], ["Si", 0.625, 0.125, 0.1251], ["Si", 0.875, 0.375, 0.1251], ["Si", 0.625, 0.625, 0.1251], ["Si", 0.875, 0.875, 0.1251], ["Si", 0.9948, 0.0026, 0.0848], ["Si", 0.2512, 0.2501, 0.0823], ["Si", 0.0021, 0.4987, 0.0833], ["Si", 0.2513, 0.7463, 0.083], ["Si", 0.5001, 0.0009, 0.0819], ["Si", 0.7471, 0.2498, 0.0828], ["Si", 0.4942, 0.5032, 0.0854], ["Si", 0.7478, 0.7534, 0.0857], ["Si", 0.1236, 0.3747, 0.0398], ["Si", 0.3735, 0.1222, 0.0392], ["Si", 0.1192, 0.8727, 0.0462], ["Si", 0.3711, 0.6168, 0.04], ["Si", 0.6176, 0.381, 0.0452], ["Si", 0.8684, 0.1209, 0.041], ["Si", 0.6262, 0.8715, 0.0417], ["Si", 0.8701, 0.6261, 0.0466], ["Si", 0.0157, 0.2255, 0.002], ["Si", 0.2169, 0.0113, 0.0034], ["Si", 0.979, 0.7628, 0.006], ["Si", 0.2651, 0.4747, 0.9952], ["Si", 0.4814, 0.2764, 0.0024], ["Si", 0.7734, 0.9679, 0.9986], ["Si", 0.523, 0.721, 0.0036], ["Si", 0.7306, 0.5209, 0.0058], ["O", 0.4694, 0.5035, 0.9147], ["Hf", 0.7337, 0.3842, 0.698], ["O", 0.0274, 0.2036, 0.7085], ["O", 0.9862, 0.4634, 0.5545], ["O", 0.1793, 0.606, 0.577], ["O", 0.5581, 0.309, 0.5993], ["Hf", 0.8972, 0.8072, 0.6196], ["Si", 0.4236, 0.036, 0.5966], ["O", 0.7057, 0.4306, 0.8955], ["O", 0.278, 0.9101, 0.873], ["O", 0.2222, 0.6298, 0.6643], ["O", 0.9952, 0.8332, 0.7988], ["O", 0.103, 0.8357, 0.6188], ["O", 0.4507, 0.6415, 0.4845], ["Hf", 0.3255, 0.3834, 0.9074], ["O", 0.5105, 0.8205, 0.8851], ["Hf", 0.3202, 0.5808, 0.5208], ["O", 0.9911, 0.3028, 0.7838], ["O", 0.3668, 0.3635, 0.9812], ["O", 0.2229, 0.8651, 0.8004], ["O", 0.6475, 0.2215, 0.6682], ["Hf", 0.3742, 0.5413, 0.8096], ["Si", 0.8945, 0.1255, 0.5862], ["O", 0.1232, 0.0462, 0.5439], ["O", 0.455, 0.0578, 0.9265], ["O", 0.3028, 0.333, 0.6783], ["O", 0.1052, 0.444, 0.7072], ["O", 0.7871, 0.7363, 0.7557], ["O", 0.0788, 0.4394, 0.6302], ["O", 0.0829, 0.5696, 0.8175], ["O", 0.404, 0.4203, 0.5489], ["O", 0.9668, 0.2721, 0.9584], ["O", 0.3426, 0.6974, 0.8385], ["O", 0.6886, 0.7991, 0.8268], ["Hf", 0.1188, 0.7044, 0.7794], ["O", 0.5729, 0.2418, 0.9649], ["Hf", 0.8323, 0.9207, 0.7874], ["O", 0.5563, 0.5144, 0.8381], ["O", 0.305, 0.9384, 0.6007], ["O", 0.4612, 0.7487, 0.6374], ["Si", 0.598, 0.6404, 0.4839], ["O", 0.384, 0.1654, 0.5732], ["Hf", 0.0444, 0.4101, 0.5002], ["O", 0.2106, 0.2381, 0.9065], ["O", 0.3856, 0.7052, 0.5662], ["O", 0.0128, 0.0098, 0.471], ["O", 0.2104, 0.4519, 0.5004], ["O", 0.3959, 0.4075, 0.4263], ["Hf", 0.1308, 0.019, 0.6039], ["O", 0.8651, 0.8669, 0.433], ["O", 0.4639, 0.8413, 0.7138], ["O", 0.4065, 0.4299, 0.7572], ["O", 0.3736, 0.8743, 0.4377], ["O", 0.9943, 0.2898, 0.8723], ["Si", 0.9394, 0.208, 0.7488], ["O", 0.6529, 0.7089, 0.6884], ["O", 0.7346, 0.0075, 0.9517], ["Hf", 0.0872, 0.6294, 0.9146], ["Hf", 0.8395, 0.0362, 0.9006], ["Hf", 0.5867, 0.1647, 0.911], ["O", 0.2865, 0.4449, 0.8538], ["O", 0.6737, 0.4987, 0.7486], ["Hf", 0.864, 0.3716, 0.9202], ["O", 0.4552, 0.7822, 0.9655], ["O", 0.64, 0.2386, 0.4494], ["Si", 0.6853, 0.2732, 0.6223], ["Si", 0.5668, 0.4473, 0.8831], ["O", 0.5165, 0.626, 0.7737], ["Hf", 0.268, 0.7407, 0.6132], ["Hf", 0.2798, 0.4998, 0.7078], ["Si", 0.0286, 0.1002, 0.51], ["O", 0.4997, 0.3022, 0.8816], ["O", 0.5469, 0.3941, 0.7005], ["Hf", 0.1157, 0.2722, 0.6617], ["O", 0.8438, 0.5572, 0.6972], ["Si", 0.7898, 0.6974, 0.7069], ["O", 0.0486, 0.6872, 0.7261], ["Hf", 0.4993, 0.9703, 0.7532], ["Si", 0.5067, 0.7307, 0.6842], ["Si", 0.5901, 0.886, 0.8511], ["Si", 0.335, 0.8424, 0.833], ["Hf", 0.0268, 0.5834, 0.6777], ["O", 0.8085, 0.4577, 0.9702], ["O", 0.9683, 0.6314, 0.6161], ["O", 0.8831, 0.8672, 0.9882], ["O", 0.449, 0.1273, 0.7314], ["O", 0.9876, 0.5318, 0.4601], ["O", 0.6135, 0.5175, 0.4539], ["O", 0.2663, 0.6059, 0.7611], ["O", 0.2305, 0.7008, 0.4757], ["O", 0.8101, 0.2679, 0.734], ["O", 0.0613, 0.233, 0.4918], ["O", 0.6682, 0.9793, 0.7653], ["Hf", 0.0804, 0.9291, 0.8466], ["O", 0.8789, 0.7848, 0.6792], ["O", 0.8212, 0.5105, 0.819], ["O", 0.4615, 0.0799, 0.6423], ["O", 0.7591, 0.1687, 0.598], ["O", 0.914, 0.0685, 0.7662], ["O", 0.1192, 0.1203, 0.994], ["O", 0.0723, 0.7801, 0.884], ["O", 0.2223, 0.5101, 0.9457], ["O", 0.652, 0.0122, 0.8693], ["O", 0.5476, 0.2307, 0.5215], ["O", 0.6328, 0.6691, 0.5316], ["Si", 0.0555, 0.5298, 0.591], ["O", 0.7755, 0.2018, 0.9022], ["O", 0.5265, 0.9496, 0.5743], ["Hf", 0.6893, 0.6171, 0.7997], ["O", 0.7709, 0.3869, 0.6372], ["Si", 0.0964, 0.1796, 0.8814], ["O", 0.6299, 0.6229, 0.9897], ["O", 0.9008, 0.1217, 0.5368], ["O", 0.0369, 0.6866, 0.9676], ["O", 0.0096, 0.1921, 0.6099], ["O", 0.021, 0.0625, 0.9048], ["Hf", 0.3853, 0.8977, 0.9256], ["Hf", 0.9776, 0.4275, 0.8269], ["Hf", 0.4595, 0.2202, 0.6803], ["O", 0.729, 0.7818, 0.6038], ["O", 0.1333, 0.105, 0.8405], ["O", 0.204, 0.1225, 0.6473], ["O", 0.5294, 0.037, 0.4642], ["O", 0.4661, 0.9119, 0.8158], ["O", 0.679, 0.7412, 0.4589], ["O", 0.885, 0.9661, 0.8462], ["O", 0.2447, 0.9364, 0.9621], ["Hf", 0.5643, 0.7728, 0.5771], ["O", 0.452, 0.5976, 0.7007], ["O", 0.8553, 0.3621, 0.4321], ["Si", 0.5246, 0.5065, 0.7369], ["Si", 0.5233, 0.1836, 0.4754], ["Si", 0.4656, 0.2894, 0.5589], ["O", 0.3776, 0.2174, 0.4653], ["O", 0.9249, 0.9846, 0.6032], ["O", 0.9682, 0.5106, 0.8952]]}, "structure_after_r2scan": {"lattice_angstrom": [[10.88, 0.0, 0.0], [0.0, 10.88, 0.0], [0.0, 0.0, 32.622]], "sites_fractional": [["Si", 0.9765, 0.9676, 0.4207], ["Si", 0.3191, 0.2789, 0.4205], ["Si", 0.9573, 0.4712, 0.4134], ["Si", 0.278, 0.7592, 0.4278], ["Si", 0.4779, 0.9736, 0.4186], ["Si", 0.7513, 0.2676, 0.4107], ["Si", 0.5175, 0.4893, 0.4118], ["Si", 0.7619, 0.7723, 0.4143], ["Si", 0.1315, 0.37, 0.3828], ["Si", 0.3794, 0.121, 0.3752], ["Si", 0.1298, 0.8643, 0.3822], ["Si", 0.386, 0.6323, 0.3793], ["Si", 0.6298, 0.3745, 0.366], ["Si", 0.8758, 0.1181, 0.3788], ["Si", 0.6224, 0.8792, 0.3745], ["Si", 0.8677, 0.6247, 0.3741], ["Si", 0.0047, 0.2477, 0.3369], ["Si", 0.245, 0.9962, 0.3358], ["Si", 0.0034, 0.7499, 0.3352], ["Si", 0.253, 0.5022, 0.3375], ["Si", 0.498, 0.2446, 0.3312], ["Si", 0.7506, 0.0029, 0.3338], ["Si", 0.5002, 0.7516, 0.3333], ["Si", 0.7525, 0.505, 0.3297], ["Si", 0.125, 0.125, 0.2918], ["Si", 0.375, 0.375, 0.2918], ["Si", 0.125, 0.625, 0.2918], ["Si", 0.375, 0.875, 0.2918], ["Si", 0.625, 0.125, 0.2918], ["Si", 0.875, 0.375, 0.2918], ["Si", 0.625, 0.625, 0.2918], ["Si", 0.875, 0.875, 0.2918], ["Si", 0.0, 0.0, 0.2501], ["Si", 0.25, 0.25, 0.2501], ["Si", 0.0, 0.5, 0.2501], ["Si", 0.25, 0.75, 0.2501], ["Si", 0.5, 0.0, 0.2501], ["Si", 0.75, 0.25, 0.2501], ["Si", 0.5, 0.5, 0.2501], ["Si", 0.75, 0.75, 0.2501], ["Si", 0.125, 0.375, 0.2084], ["Si", 0.375, 0.125, 0.2084], ["Si", 0.125, 0.875, 0.2084], ["Si", 0.375, 0.625, 0.2084], ["Si", 0.625, 0.375, 0.2084], ["Si", 0.875, 0.125, 0.2084], ["Si", 0.625, 0.875, 0.2084], ["Si", 0.875, 0.625, 0.2084], ["Si", 0.0, 0.25, 0.1668], ["Si", 0.25, 0.0, 0.1668], ["Si", 0.0, 0.75, 0.1668], ["Si", 0.25, 0.5, 0.1668], ["Si", 0.5, 0.25, 0.1668], ["Si", 0.75, 0.0, 0.1668], ["Si", 0.5, 0.75, 0.1668], ["Si", 0.75, 0.5, 0.1668], ["Si", 0.125, 0.125, 0.1251], ["Si", 0.375, 0.375, 0.1251], ["Si", 0.125, 0.625, 0.1251], ["Si", 0.375, 0.875, 0.1251], ["Si", 0.625, 0.125, 0.1251], ["Si", 0.875, 0.375, 0.1251], ["Si", 0.625, 0.625, 0.1251], ["Si", 0.875, 0.875, 0.1251], ["Si", 0.9948, 0.0022, 0.0841], ["Si", 0.2513, 0.2513, 0.0817], ["Si", 0.0023, 0.4999, 0.0823], ["Si", 0.2511, 0.7465, 0.082], ["Si", 0.501, 0.0007, 0.0813], ["Si", 0.7477, 0.2498, 0.0822], ["Si", 0.4952, 0.5034, 0.084], ["Si", 0.7479, 0.7537, 0.0846], ["Si", 0.1251, 0.3764, 0.0378], ["Si", 0.3749, 0.1241, 0.0385], ["Si", 0.1193, 0.8735, 0.0444], ["Si", 0.3742, 0.6211, 0.0372], ["Si", 0.6219, 0.3829, 0.0433], ["Si", 0.8705, 0.1229, 0.0393], ["Si", 0.6273, 0.8735, 0.0392], ["Si", 0.8712, 0.6274, 0.0445], ["Si", 0.0195, 0.2254, 0.9999], ["Si", 0.2187, 0.0142, 0.0027], ["Si", 0.9765, 0.7675, 0.0037], ["Si", 0.2705, 0.4752, 0.993], ["Si", 0.4839, 0.2779, 0.0015], ["Si", 0.7747, 0.9723, 0.9962], ["Si", 0.5291, 0.7219, 0.9996], ["Si", 0.7344, 0.5215, 0.0026], ["O", 0.4783, 0.5039, 0.9083], ["Hf", 0.7504, 0.3892, 0.6916], ["O", 0.0535, 0.203, 0.7051], ["O", 0.0007, 0.4613, 0.55], ["O", 0.1906, 0.6081, 0.5715], ["O", 0.5702, 0.309, 0.5938], ["Hf", 0.913, 0.8094, 0.6145], ["Si", 0.4405, 0.0346, 0.5908], ["O", 0.7163, 0.4267, 0.8897], ["O", 0.2813, 0.9056, 0.8708], ["O", 0.2412, 0.6296, 0.6585], ["O", 0.014, 0.8383, 0.792], ["O", 0.118, 0.8365, 0.6127], ["O", 0.4582, 0.6457, 0.4798], ["Hf", 0.3347, 0.383, 0.9045], ["O", 0.4901, 0.8227, 0.8721], ["Hf", 0.3246, 0.5872, 0.5149], ["O", 0.0047, 0.3056, 0.7796], ["O", 0.3725, 0.3652, 0.9778], ["O", 0.2425, 0.8621, 0.7996], ["O", 0.6659, 0.2247, 0.6616], ["Hf", 0.3868, 0.5318, 0.8053], ["Si", 0.9117, 0.1293, 0.5808], ["O", 0.1405, 0.0457, 0.5384], ["O", 0.4641, 0.0533, 0.9215], ["O", 0.3198, 0.3322, 0.6726], ["O", 0.1219, 0.4464, 0.7016], ["O", 0.8028, 0.735, 0.7513], ["O", 0.0958, 0.4402, 0.6253], ["O", 0.0913, 0.5702, 0.8102], ["O", 0.4122, 0.4186, 0.5438], ["O", 0.9704, 0.2719, 0.9559], ["O", 0.3502, 0.6889, 0.8312], ["O", 0.6947, 0.7946, 0.8231], ["Hf", 0.1409, 0.707, 0.7753], ["O", 0.5742, 0.2401, 0.9635], ["Hf", 0.8511, 0.9239, 0.7833], ["O", 0.5667, 0.504, 0.8324], ["O", 0.321, 0.9386, 0.5956], ["O", 0.4804, 0.7458, 0.6316], ["Si", 0.605, 0.6347, 0.4801], ["O", 0.397, 0.163, 0.5679], ["Hf", 0.0561, 0.4067, 0.4953], ["O", 0.2195, 0.2383, 0.9024], ["O", 0.3972, 0.7088, 0.5607], ["O", 0.0222, 0.0071, 0.4668], ["O", 0.2198, 0.4543, 0.4944], ["O", 0.3946, 0.4082, 0.423], ["Hf", 0.1474, 0.0197, 0.5983], ["O", 0.8696, 0.8655, 0.43], ["O", 0.479, 0.842, 0.7073], ["O", 0.4238, 0.4257, 0.7516], ["O", 0.3745, 0.8754, 0.4341], ["O", 0.0041, 0.2898, 0.868], ["Si", 0.959, 0.2112, 0.7439], ["O", 0.6702, 0.709, 0.683], ["O", 0.7352, 0.0161, 0.9487], ["Hf", 0.0912, 0.6297, 0.9135], ["Hf", 0.8494, 0.0313, 0.8977], ["Hf", 0.6001, 0.1602, 0.9115], ["O", 0.2963, 0.4384, 0.8494], ["O", 0.6896, 0.5009, 0.7423], ["Hf", 0.8717, 0.371, 0.917], ["O", 0.4722, 0.7816, 0.9585], ["O", 0.6463, 0.2332, 0.4448], ["Si", 0.7001, 0.2785, 0.6158], ["Si", 0.5762, 0.4403, 0.8783], ["O", 0.5295, 0.6231, 0.7685], ["Hf", 0.2833, 0.7411, 0.6078], ["Hf", 0.2968, 0.4988, 0.7025], ["Si", 0.0468, 0.1009, 0.5043], ["O", 0.5106, 0.2962, 0.8798], ["O", 0.5632, 0.3943, 0.6947], ["Hf", 0.1348, 0.2721, 0.6568], ["O", 0.8626, 0.5606, 0.6921], ["Si", 0.8067, 0.6996, 0.7024], ["O", 0.0737, 0.6947, 0.7205], ["Hf", 0.5161, 0.97, 0.7473], ["Si", 0.5242, 0.7299, 0.6789], ["Si", 0.5961, 0.8868, 0.8446], ["Si", 0.3587, 0.837, 0.8338], ["Hf", 0.0465, 0.5883, 0.6733], ["O", 0.8103, 0.4604, 0.9654], ["O", 0.9833, 0.6327, 0.6115], ["O", 0.8828, 0.8711, 0.9832], ["O", 0.4716, 0.1278, 0.7246], ["O", 0.9913, 0.5304, 0.4576], ["O", 0.6152, 0.5102, 0.4509], ["O", 0.2798, 0.5975, 0.7559], ["O", 0.2354, 0.7015, 0.4715], ["O", 0.8348, 0.2731, 0.7252], ["O", 0.0838, 0.2307, 0.4847], ["O", 0.685, 0.9713, 0.7584], ["Hf", 0.098, 0.9253, 0.8423], ["O", 0.8935, 0.7886, 0.6741], ["O", 0.8318, 0.5086, 0.8133], ["O", 0.4817, 0.0789, 0.6361], ["O", 0.7766, 0.1765, 0.5912], ["O", 0.9268, 0.0731, 0.7613], ["O", 0.1227, 0.1213, 0.9893], ["O", 0.0812, 0.7742, 0.8795], ["O", 0.2286, 0.5119, 0.9428], ["O", 0.6606, 0.0035, 0.8664], ["O", 0.5592, 0.2301, 0.5168], ["O", 0.6404, 0.6588, 0.5281], ["Si", 0.0685, 0.5299, 0.5863], ["O", 0.7872, 0.1971, 0.8972], ["O", 0.5415, 0.947, 0.5681], ["Hf", 0.7007, 0.6163, 0.7949], ["O", 0.7814, 0.3957, 0.6303], ["Si", 0.1043, 0.1793, 0.8779], ["O", 0.6342, 0.6225, 0.9854], ["O", 0.9213, 0.1292, 0.5315], ["O", 0.034, 0.6916, 0.9645], ["O", 0.0265, 0.1937, 0.6052], ["O", 0.0283, 0.0643, 0.9017], ["Hf", 0.3851, 0.899, 0.9241], ["Hf", 0.9886, 0.4295, 0.8233], ["Hf", 0.4779, 0.2204, 0.6739], ["O", 0.7473, 0.7825, 0.597], ["O", 0.142, 0.1034, 0.837], ["O", 0.2222, 0.1229, 0.6417], ["O", 0.5353, 0.0331, 0.4611], ["O", 0.4787, 0.9184, 0.8086], ["O", 0.6868, 0.7345, 0.4556], ["O", 0.8961, 0.9636, 0.8422], ["O", 0.2523, 0.9383, 0.9614], ["Hf", 0.5785, 0.7699, 0.5723], ["O", 0.469, 0.5972, 0.6953], ["O", 0.8586, 0.3617, 0.4283], ["Si", 0.5401, 0.5053, 0.7319], ["Si", 0.5306, 0.1802, 0.4712], ["Si", 0.4759, 0.2895, 0.5535], ["O", 0.3858, 0.2168, 0.4617], ["O", 0.94, 0.9872, 0.5972], ["O", 0.9774, 0.5096, 0.8911]]}, "definitions": "The barrier for holes is the channel's valence edge less the insulator's, and that for electrons is the insulator's conduction edge less the channel's. By our own rule, the glass's valence edge passes over one filled level for every 20 anions, which in oxides usually puts it 0.2 to 0.7 eV under the highest, and with nitrogen can put it further. Its conduction edge passes over up to as many empty levels that are spread over fewer than ten atoms.", "run_times": ["r²SCAN and HSE06 on the channel's crystal in our DFT code (8 atoms): 26 s on 16 vCPUs (Intel Xeon).", "melt, quench and vibrations of the glass with PET-MAD, 6 runs (105 atoms): 1,187 to 1,259 s each on 4 vCPUs (Intel Xeon).", "r²SCAN relaxation of the glass in our DFT code, 6 runs (105 atoms): 178 to 429 s each on 16 vCPUs (AMD EPYC, Intel Xeon).", "levels of the glass in our DFT code, once with HSE06 and twice with dielectric-dependent PBE0, 6 runs (105 atoms): 356 to 573 s each on 16 vCPUs (AMD EPYC, Intel Xeon).", "melt and quench of the insulator on the channel with PET-MAD, 10 runs (224 atoms): 800 to 2,045 s each on 16 vCPUs (AMD EPYC, Intel Xeon).", "r²SCAN relaxation of the stack in our DFT code, 10 runs (224 atoms): 134 to 281 s each on 16 vCPUs (AMD EPYC, Intel Xeon)."]}